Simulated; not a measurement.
{"formula": "Y6P3TeS2", "space_group": "C2/m", "property": "orbital make-up of the electronic states", "method": {"name": "r²SCAN, with Löwdin's projections of the states", "program": "our DFT code", "known_error": "In our tests on 61 crystals, our DFT code and VASP agreed within 0.05 eV on a centre and 1 point on a share nine times in ten, but another choice of orbitals often changes a share by 10 to 60% of itself, and typically moves a centre by 0.1 eV, or by 0.3 for an early metal's d and 0.7 for a metal's p."}, "notes": ["Our DFT code projects the states on free atoms' orbitals, made orthogonal by Löwdin's method, and our own script averages over energy, so counts and shares are approximate.", "A shell's centre is the mean energy of the middle 80% of its filled states, over all its element's atoms, and its marks are the means around their 10% and 90% points. Its count includes its share of the bonds, so a formally empty shell has one too.", "Energies are from the Fermi level, and states are counted down to −17 eV. A shell may have gaps between its marks, so its centre is a mean and needn't be a level. Weight in a distant band can pull a mark far out, and the centre too.", "Densities of states are of both spins, and are converged to about 5%, except beside narrow peaks and in dips. Those at the Fermi level are averaged over about 0.1 eV, so beside a steep edge they take in its tail.", "The rest of the states lies in shells that aren't named, such as most elements' outer s, or in no orbital, as between the atoms. Most metals' empty p shells aren't projected on, so their neighbours' counts and shares take in part of that weight.", "The d shell of Y is wide enough to take in part of the neighbours' states, so its weight in the filled states and at the Fermi level can be too high.", "These states are calculated without spin–orbit coupling, which would split Te 5p."], "values": {"filled_shells": {"Y 4d": {"electrons_per_atom": 2.1, "centre_eV": null, "lower_mark_eV": null, "upper_mark_eV": -0.5}, "P 3p": {"electrons_per_atom": 4.0, "centre_eV": -3.38, "lower_mark_eV": -4.7, "upper_mark_eV": -2.6}, "Te 5s": {"electrons_per_atom": 1.6, "centre_eV": -12.73, "lower_mark_eV": -12.9, "upper_mark_eV": -11.9}, "Te 5p": {"electrons_per_atom": 4.5, "centre_eV": -4.27, "lower_mark_eV": -5.6, "upper_mark_eV": -2.8}, "S 3p": {"electrons_per_atom": 4.8, "centre_eV": -4.92, "lower_mark_eV": -5.8, "upper_mark_eV": -3.7}}, "states_at_the_fermi_level_per_eV_per_atom": 0.33, "mean_states_per_eV_per_atom_in_ranges_from_the_fermi_level": {"−1.5 to 0 eV": 0.17, "−0.3 to 0 eV": 0.31, "0 to 0.3 eV": 0.32, "0 to 1.5 eV": 0.46}, "shares_at_the_fermi_level_percent": {"Y 4d": 83, "P 3p": 5, "S 3p": 4, "Te 5p": 2, "the rest": 6}, "states_at_the_fermi_level_per_eV_per_atom_of_its_element": {"Y 4d": 0.55, "P 3p": 0.067, "Te 5s": 0.003, "Te 5p": 0.09, "S 3p": 0.071}}, "structure": {"cell": {"a": 17.688, "b": 4.024, "c": 8.152, "beta": 104.03}, "sites": [["Y", "4i", 0.1647, 0, 0.0894], ["Y", "4i", 0.1763, 0, 0.5805], ["Y", "4i", 0.4986, 0, 0.7753], ["P", "2a", 0, 0, 0], ["P", "4i", 0.3352, 0, 0.6688], ["Te", "2c", 0, 0, 0.5], ["S", "4i", 0.3314, 0, 0.1646]], "relaxed_in": "r²SCAN", "starting_structure": "a calculated one from the Alexandria database"}, "ground_state": {"method": "r²SCAN", "program": "our DFT code", "energy_above_hull_meV_per_atom": 39, "magnetic_order": "none"}, "notes_on_the_results": {"notes": ["Part of Y 4d lies far down, among the s bands, which pull its lower mark down to −9.8 eV, and can pull its centre too, which comes out at −3.80 eV, so neither is given as a value.", "Within 1.5 eV of the Fermi level the density of states, per eV and atom and averaged over about 0.1 eV, is highest (0.70) at the upper end of that range. Within 1.5 eV of the Fermi level it is lowest (0.012) at the lower end of that range."]}, "run_times": {"this_property": ["Our DFT code, r²SCAN single point with density of states (12 atoms, 405 k-points, 2,601-point k-mesh for the density of states): 78 s on 16 vCPUs (AMD EPYC)."]}}